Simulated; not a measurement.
{"formula": "YPt", "space_group": "Pnma", "property": "phonon spectrum", "method": {"name": "harmonic phonons by finite displacements in r²SCAN", "program": "The DFT code for the forces and phonopy 4.13 for the interpolation, with our own scripts for the force constants and sums", "known_error": "In our tests on crystals that r²SCAN makes metals without moments, the entropy at 298 K was typically 2% from the measured one and at worst 13% too low (13 crystals), the highest optical frequency at Γ, without any longitudinal shift, typically 4% and at worst 14% (14), and the zone's boundary wasn't tested."}, "notes": ["The force constants are from frozen waves at 10 distinct wavevectors, on a superlattice that is at least 14 Å across.", "The electrons are smeared by 0.15 eV, which weakens any anomaly that comes from the Fermi surface.", "The sums over the modes are given whether or not the crystal survives to each temperature, and leave out anharmonicity, thermal expansion and the electrons' part.", "The k-points can move a metal's low modes far: in our tests a denser mesh raised one by half in one metal, and made a large imaginary one real in another.", "An instability that the Fermi surface causes between the calculated wavevectors could be missed, as could a weak one to a uniform strain.", "The Debye temperature is that of a Debye spectrum with the same mean frequency, and can lie far from the usual one, which rests on the sound waves.", "The dispersion's lines are in the reciprocal axes of the conventional cell, and run from Γ up to the wave that doubles the primitive cell. A point with * is interpolated, which is least sure for the lowest branches, and can make a real mode imaginary.", "Wavevectors q are in the reciprocal axes of the conventional cell.", "The values leave out spin–orbit coupling."], "values": {"has_imaginary_modes": false, "highest_frequency_cm-1": 188, "optical_frequencies_at_gamma_cm-1": [65, 71, 74, 78, 85, 85, 98, 99, 112, 119, 125, 128, 129, 134, 137, 150, 157, 157, 172, 175, 183], "frequencies_at_zone_boundary_cm-1": {"q = (1/2, 0, 0)": [40, 40, 45, 45, 66, 66, 81, 81, 91, 91, 106, 106, 124, 124, 130, 130, 137, 137, 154, 154, 159, 159, 176, 176], "q = (0, 1/2, 0)": [50, 50, 69, 69, 70, 70, 75, 75, 92, 92, 103, 103, 130, 130, 130, 130, 144, 144, 148, 148, 159, 159, 168, 168], "q = (0, 1/2, 1/2)": [52, 52, 72, 72, 74, 74, 81, 81, 97, 97, 102, 102, 117, 117, 119, 119, 132, 132, 159, 159, 166, 166, 184, 184], "q = (0, 0, 1/2)": [53, 53, 56, 56, 75, 75, 88, 88, 93, 93, 99, 99, 126, 126, 136, 136, 141, 141, 145, 145, 155, 155, 182, 182], "q = (1/2, 0, 1/2)": [54, 54, 65, 65, 72, 72, 91, 91, 93, 93, 93, 93, 129, 129, 136, 136, 143, 143, 147, 147, 161, 161, 169, 169], "q = (1/2, 1/2, 0)": [61, 61, 61, 61, 74, 74, 74, 74, 100, 100, 100, 100, 131, 131, 131, 131, 150, 150, 150, 150, 161, 161, 161, 161], "q = (1/2, 1/2, 1/2)": [65, 65, 65, 65, 74, 74, 74, 74, 103, 103, 103, 103, 117, 117, 117, 117, 147, 147, 147, 147, 177, 177, 177, 177]}, "dispersion_cm-1": {"(ζ, 0, 0)": {"ζ = 0": [0, 0, 0, 65, 71, 74, 78, 85, 85, 98, 99, 112, 119, 125, 128, 129, 134, 137, 150, 157, 157, 172, 175, 183], "ζ = 1/8*": [10, 12, 20, 62, 69, 76, 79, 84, 86, 97, 99, 111, 119, 125, 128, 129, 135, 139, 150, 155, 157, 173, 175, 181], "ζ = 1/4*": [20, 23, 38, 56, 63, 79, 79, 81, 87, 96, 101, 110, 121, 125, 129, 129, 133, 144, 150, 151, 156, 174, 175, 176], "ζ = 3/8*": [30, 34, 48, 54, 55, 75, 80, 81, 89, 94, 103, 108, 122, 124, 129, 131, 133, 143, 151, 153, 156, 168, 175, 176], "ζ = 1/2": [40, 40, 45, 45, 66, 66, 81, 81, 91, 91, 106, 106, 124, 124, 130, 130, 137, 137, 154, 154, 159, 159, 176, 176]}, "(0, ζ, 0)": {"ζ = 0": [0, 0, 0, 65, 71, 74, 78, 85, 85, 98, 99, 112, 119, 125, 128, 129, 134, 137, 150, 157, 157, 172, 175, 183], "ζ = 1/8*": [17, 21, 36, 66, 69, 75, 78, 80, 85, 96, 100, 110, 120, 128, 129, 131, 137, 138, 148, 156, 159, 170, 174, 180], "ζ = 1/4*": [35, 40, 63, 66, 69, 70, 77, 79, 84, 90, 103, 104, 123, 128, 133, 136, 136, 143, 146, 153, 164, 165, 171, 173], "ζ = 3/8*": [53, 54, 57, 58, 72, 76, 79, 79, 87, 91, 98, 106, 126, 129, 133, 136, 139, 141, 149, 153, 156, 165, 167, 170], "ζ = 1/2": [50, 50, 69, 69, 70, 70, 75, 75, 92, 92, 103, 103, 130, 130, 130, 130, 144, 144, 148, 148, 159, 159, 168, 168]}, "(0, 0, ζ)": {"ζ = 0": [0, 0, 0, 65, 71, 74, 78, 85, 85, 98, 99, 112, 119, 125, 128, 129, 134, 137, 150, 157, 157, 172, 175, 183], "ζ = 1/8*": [15, 16, 29, 66, 71, 74, 78, 79, 93, 98, 99, 111, 120, 127, 129, 129, 134, 136, 148, 156, 161, 169, 171, 186], "ζ = 1/4*": [28, 31, 55, 69, 69, 71, 76, 79, 97, 99, 100, 107, 123, 125, 129, 131, 135, 139, 145, 153, 161, 168, 168, 188], "ζ = 3/8*": [41, 45, 63, 65, 73, 74, 77, 82, 97, 98, 99, 103, 124, 128, 129, 135, 139, 141, 147, 147, 153, 162, 176, 187], "ζ = 1/2": [53, 53, 56, 56, 75, 75, 88, 88, 93, 93, 99, 99, 126, 126, 136, 136, 141, 141, 145, 145, 155, 155, 182, 182]}}, "density_of_states": {"bin_width_cm-1": 10, "percent_of_modes": [0, 0, 1, 1, 3, 6, 7, 12, 5, 8, 8, 2, 11, 7, 7, 7, 7, 6, 1]}, "mean_frequency_cm-1": 112, "mean_frequency_by_element_cm-1": {"Y": 138, "Pt": 85}, "debye_temperature_of_the_mean_frequency_K": 214, "widest_gap_cm-1": 0, "zero_point_energy_meV_per_atom": 20.8, "vibrational_free_energy_meV_per_atom": {"50 K": 20, "100 K": 13, "200 K": -14, "298 K": -53, "600 K": -216, "1000 K": -492}, "vibrational_entropy_J_per_K_mol_atoms": {"50 K": 6.6, "100 K": 17.8, "200 K": 33.1, "298 K": 42.6, "600 K": 59.8, "1000 K": 72.5}, "isochoric_heat_capacity_J_per_K_mol_atoms": {"50 K": 11.9, "100 K": 19.9, "200 K": 23.5, "298 K": 24.3, "600 K": 24.8, "1000 K": 24.9}, "isochoric_specific_heat_at_298_K_J_per_g_K": 0.171, "mean_on_site_force_constant_N_per_m": {"Y": 105, "Pt": 93}, "rms_displacement_along_one_axis_at_298_K_Å": {"Y": 0.084, "Pt": 0.089}, "rms_displacement_along_one_axis_at_0_K_Å": {"Y": 0.039, "Pt": 0.034}, "rms_displacement_by_axis_at_298_K_Å": {"Y": {"a": 0.084, "b": 0.087, "c": 0.081}, "Pt": {"a": 0.097, "b": 0.082, "c": 0.086}}}, "structure": {"cell": {"a": 7.079, "b": 4.489, "c": 5.555}, "sites": [["Y", "4c", 0.1823, 0.25, 0.1405], ["Pt", "4c", 0.0433, 0.25, 0.6535]], "relaxed_in": "r²SCAN", "starting_structure": "a calculated one from the Materials Project"}, "ground_state": {"method": "r²SCAN", "program": "dft", "energy_above_hull_meV_per_atom": 0, "magnetic_order": "none"}, "notes_on_the_results": {"notes": ["The zone's boundary is listed only where a wave doubles the cell. The softest mode there has 76% of its kinetic energy on Pt and 24% on Y, and moves the atoms mostly along c. Pt moves furthest.", "The spectrum has no gap wider than 6 cm⁻¹."]}, "run_times": {"this_property": ["r²SCAN single point (8 atoms, 576 k-points): 14 s on 4 vCPUs (AMD EPYC).", "r²SCAN single point, 44 runs: from 24 s (8 atoms, 576 k-points) to 2.3 min (32 atoms, 144 k-points) on 16 vCPUs (AMD EPYC), summing to 49 min.", "phonopy, phonon spectrum and thermal properties from given force constants (8 atoms): 1 s on 4 vCPUs (AMD EPYC).", "phonopy, phonon density of states from given force constants (8 atoms): 1 s on 4 vCPUs (AMD EPYC).", "phonopy, phonon dispersion from given force constants (8 atoms): 1 s on 4 vCPUs (AMD EPYC).", "Together these used 13 vCPU-hours."]}}